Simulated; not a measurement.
{"film": "amorphous In–Ga–Zn oxide (In:Ga:Zn = 1:2:1)", "defect": "an oxygen vacancy", "series": "Oxygen vacancies in amorphous In–Ga–Zn oxide (In:Ga:Zn = 1:2:1), from site to site", "method": "Plane-wave PAW DFT in our DFT code, at the one k-point (¼, ¼, ¼) and at the film's own fixed lattice. r²SCAN found the structures, with the middle of a smooth cutoff at 330 eV in the searches and then at 540 eV. HSE06, DD-PBE0 and HISS are single points at those structures, at 510 eV. DD-PBE0 has 1/ε∞ = 0.287 of exact exchange, by the film's calculated ε∞, and HISS is a double range-separated hybrid. An even number of electrons was relaxed without spin, and then tested for a lower magnetic state in r²SCAN, but in the hybrids only at saddles with a narrow gap. \"HSE06, relaxed\" is no single point, but has each structure converged again in HSE06. At each charge DFT relaxed starting structures about the site, and for a full shell that stayed there a learned potential proposed more. The lowest form at the site was taken, which needn't be the lowest in the cell. Where hops were searched, it then settled, step by step, into any lower minimum that it reaches with its electrons kept, either over less than 0.2 eV or, if that minimum is no hop away, by a way no higher than its lowest hop. Values are for the settled form unless they say otherwise. A vacancy lies at that O site of the perfect film which is left over when all O are matched to those by the least movement, so it can move while trapped electrons stay on some of the same metals. An ionised one often settles at another site, and its main level then includes that move. Annealing, which wasn't done, would let an ionised one find lower sites and the glass close up further about it, and so raise its levels. A formation energy has the Fermi level at the conduction edge, counts O from ½O₂ and H from ½H₂ at rest, and has Kumagai and Oba's correction for a charge's images. A level (q/q′) is the Fermi level at which those charges tie. Levels are counted from the same method's conduction edge in the perfect cell, with its atoms at rest, so a negative one is in the gap and a positive one in the band. That edge is at Γ, from a 2×2×2 mesh. Electrons that spread over more than a quarter of the atoms are the band's, and give no value. Atoms' shares and charges, lengths and harmonic wavenumbers are r²SCAN's. A free energy adds the ideal gas and three modes for each atom that comes or goes, and no other change in the film's vibrations or edges. To see whether the glass itself had relaxed, each full shell's form was undone, with any missing O put back in the best of up to 25 holes. A form one hop away wasn't, and may include such a gain. It's the end of one of the lowest few hops, and others may end lower. In, Ga and Zn count as bonded to O within 2.65, 2.35 and 2.5 Å, and to H within 2.45, 2.2 and 2.25. A bond to O is broken or made if it passes that by 0.15 Å on both sides. Coordinates are in Å from the O, the vacant site, the H or the middle of two H.", "film's_making": "The film is modelled by 8 cubic, periodic and stoichiometric cells of 171 atoms, with no surface and no hydrogen of their own. A learned potential cooled each from a melt, at 10 K/ps from 1,900 to 700 K, at no pressure. r²SCAN relaxed the cells to zero pressure, though a cube keeps a shear stress of about 1 GPa, and aged them: it put a vacancy (neutral, and +2) or a proton at each O, or a hydride beside each metal atom, relaxed, undid that and relaxed again, and kept any form that was over 0.04 eV lower with no O–O or metal–metal bond. A wider search can still find lower ones. A sputtered or ALD film isn't made so, and its structure may differ.", "known_errors": "At 34 sites r²SCAN's search was repeated with twice the effort and another seed. Of their 60 forms, 49 kept their energy within 0.05 eV. Seven came out lower, by up to 0.4 eV (about 30% of r²SCAN's gap), and four higher, by up to 0.75. Forms in five compositions were relaxed again in cells eight times as large, in r²SCAN at the lower cutoff and with no new search. Some bare vacancies then gave their electrons to the band, and fell by 0.4 to 1.5 eV (30% of r²SCAN's gap or more), so the small cell can hold forms that a film wouldn't. They were all three neutral ones whose filled level lay within 0.3 eV of the conduction edge, three of 13 from there to 0.7, and seven of nine at +1 within 0.6, but none of 13 deeper forms. With electrons kept at the defect, 39 levels moved by 0.05 eV (root mean square; 4% of that gap), and 81 formation energies by 0.06, but 20 others, in which more than five atoms move over 0.5 Å, by 0.18 (15%). At the same structures, 16 r²SCAN levels differed in VASP by 0.04 eV, and 40 formation energies by 0.07 (root mean squares; 3 and 5% of the gap). From each method's conduction edge, 29 levels lay on average 0.57 eV higher in r²SCAN than in the RPA with G₀W₀'s edge, and 0.40 higher in HSE06 (19 and 14% of G₀W₀'s gap). DD-PBE0's and HISS's differed from the RPA's by 2 and 5% of it (root mean squares), though their gaps are 17% wider. Where the ionised vacancy barely stays at its site, how far it settles depends on the search. ", "lab_check": "We found no measured thermodynamic level or formation energy of this defect in an amorphous film, so those and their trends with composition are unchecked. In crystalline ZnO, each method makes the vacancy deep, with no stable +1 charge, as is observed. Its filled level's depth there was 32% (1.0 eV) less than its absorption peak's energy in HSE06, which misses our bar of 0.8 eV, and 9 to 11% less in DD-PBE0 and HISS. With no bar set, 53 neutral vacancies' filled levels in amorphous InGaZnO₄ were compared with the mean optical depths of states in two sorts of transistor, which were put down to vacancies only by comparison with DFT. On average HSE06's were 17 and 31% too shallow, DD-PBE0's 36 and 13% too deep, and HISS's within 15%. HSE06's gap of amorphous InGaZnO₄ is 21% under measured ones, and DD-PBE0's and HISS's are 8 to 9% over.", "cell": {"atoms": "In18 Ga36 Zn18 O99", "side_Å": 12.83, "film's_density_g/cm³": 5.66}, "site": "cell 3, site 150 (InGa2Zn), an O that was chosen at random, apart from its cell's others", "that_O_in_the_perfect_film": {"its_metals_(and_how_many_O_each_has)": "Ga at 1.95 Å (4 O), Ga at 1.98 Å (5 O), Zn at 2.03 Å (4 O), In at 2.16 Å (5 O)", "Bader_charge_e": -1.32, "electron's_potential_energy_over_the_mean_at_O_eV": -0.36, "atoms_within_3.5_Å_xyz": "O 0.00 0.00 0.00; Ga -0.58 0.91 -1.63; Ga -1.39 -1.13 0.84; Zn 1.52 -1.17 -0.68; In 0.63 1.70 1.16; O -1.35 2.27 -0.70; O -1.11 -2.53 -0.38; O -2.77 0.10 0.73; O 1.71 -2.21 0.94; O 1.44 0.25 2.58; O -1.71 -0.33 -2.41; O 0.89 1.18 -2.68; O -0.78 -1.57 2.52; O 3.05 0.01 -0.89; Ga 1.07 -1.58 2.58; O 1.04 -1.85 -2.45; O 1.42 2.88 -0.41; O -1.05 2.44 2.14; Zn 2.52 1.72 -1.58"}, "cell's_gap_eV": {"r²SCAN": 1.67, "HSE06": 2.81, "DD-PBE0": 3.88, "HISS": 3.77, "HSE06, relaxed": 2.84}, "calculated_static_permittivity_in_the_correction": 12.2, "charges": [{"charge": "+2", "starting_structures": "30, of which 5 went to another place or bonding", "has_settled_at_another_O_site": {"its_metals_(and_how_many_O_each_has)": "Ga at 1.80 Å (4 O), Ga at 1.94 Å (6 O), In at 2.11 Å (6 O)", "Bader_charge_e": -1.31, "electron's_potential_energy_over_the_mean_at_O_eV": 0.98}, "from_the_chosen_site_Å": 5.0, "film's_change": {"furthest_move": "O by 2.60 Å", "move_over_0.5_Å": "9 O, 2 Zn and 3 Ga", "bonds_broken": "4 In–O, 3 Ga–O and 3 Zn–O", "bonds_made": "6 Ga–O and 4 Zn–O"}, "atoms_within_3.5_Å_xyz": "Ga 0.55 1.47 -1.21; O 1.66 1.19 0.40; In 0.78 0.29 2.14; O -0.42 -1.42 1.88; O -0.93 0.77 -2.25; Ga -2.12 -0.39 -1.45; O 1.62 0.07 -2.04; O -0.71 2.64 -0.37; O -0.97 1.49 2.29; O -1.74 -2.11 -1.11; Ga 0.51 -2.85 1.25; O 1.97 -2.57 0.24; O -3.19 0.70 -0.40; Ga -0.61 3.07 1.39", "formation_energy_eV": {"r²SCAN": 2.42, "HSE06": 2.57, "DD-PBE0": 3.51, "HISS": 3.59, "HSE06, relaxed": 2.61}, "of_which_the_images'_correction_in_r²SCAN_eV": 0.37, "formation_energy_at_the_chosen_site,_before_it_settles_eV": {"r²SCAN": 3.68, "HSE06": 3.94, "DD-PBE0": 4.9, "HISS": 5.02, "HSE06, relaxed": 4.0}}, {"charge": "+1", "starting_structures": "7, of which 6 gave electrons to the conduction band", "trapped_electrons": {"of_the_highest_filled_level": "Ga with 3 O has 19% (and gains 0.39 e), Zn with 3 O has 16% (and gains 0.21 e), In with 5 O has 7% (and gains 0.10 e)", "closest_of_those_metals": "Ga–Zn at 2.79 Å, against 3.10 in the perfect film"}, "film's_change": {"furthest_move": "O by 0.60 Å", "move_over_0.5_Å": "1 O and 1 Ga", "bonds_broken": "1 In–O", "bonds_made": "1 Ga–O"}, "trapped_electrons'_Kohn–Sham_level_eV": {"r²SCAN": -0.75, "HSE06": -1.33, "DD-PBE0": -2.28, "HISS": -1.92, "HSE06, relaxed": -1.33}, "formation_energy_eV": {"r²SCAN": 4.9, "HSE06": 4.95, "DD-PBE0": 5.47, "HISS": 5.77, "HSE06, relaxed": 4.98}, "of_which_the_images'_correction_in_r²SCAN_eV": 0.13}, {"charge": "0", "starting_structures": "35, of which 4 gave electrons to the conduction band", "trapped_electrons": {"of_the_highest_filled_level": "Ga with 3 O has 17% (and gains 0.61 e), In with 4 O has 15% (and gains 0.50 e), Zn with 3 O has 8% (and gains 0.15 e)", "closest_of_those_metals": "Ga–In at 2.67 Å, against 3.50 in the perfect film"}, "film's_change": {"furthest_move": "Ga by 1.23 Å", "move_over_0.5_Å": "2 Ga, 1 Zn and 1 In", "bonds_broken": "1 In–O, 1 Ga–O and 2 Zn–O", "bonds_made": "2 Ga–O and 1 Zn–O"}, "atoms_within_3.5_Å_xyz": "Ga -1.06 -0.90 0.73; In 0.37 1.36 0.80; Zn 1.44 -1.07 -0.65; O -1.16 2.10 -0.84; O -1.22 -2.36 -0.44; O -2.71 0.02 0.59; O 1.71 -2.15 0.92; O 1.49 0.25 2.50; O -0.77 -1.63 2.43; O 2.97 0.06 -0.96; O 1.02 -1.72 -2.45; O 1.40 2.82 -0.39; Ga -0.75 1.62 -2.64; Ga 1.08 -1.56 2.63; O -1.63 -0.05 -2.82; O -0.76 2.38 2.22; Zn 2.50 1.78 -1.63; In -1.03 -2.15 -2.53; O 1.02 1.44 -3.01", "trapped_electrons'_Kohn–Sham_level_eV": {"r²SCAN": -1.12, "HSE06": -1.82, "DD-PBE0": -2.78, "HISS": -2.45, "HSE06, relaxed": -1.84}, "formation_energy_eV": {"r²SCAN": 3.72, "HSE06": 3.52, "DD-PBE0": 3.61, "HISS": 3.99, "HSE06, relaxed": 3.52}}], "level_(+2/0)_from_the_conduction_edge_eV": {"r²SCAN": 0.65, "HSE06": 0.47, "DD-PBE0": 0.05, "HISS": 0.2, "HSE06, relaxed": 0.45}, "stable_charge_at_the_conduction_edge,_before_any_hop": {"r²SCAN": "+2", "HSE06": "+2", "DD-PBE0": "+2", "HISS": "+2", "HSE06, relaxed": "+2"}, "those_methods_agree_on_it": true, "levels_with_every_charge_at_the_chosen_site_eV": {"(+2/0)": {"r²SCAN": 0.02, "HSE06": -0.21, "DD-PBE0": -0.64, "HISS": -0.52, "HSE06, relaxed": -0.24}, "(+2/+1)": {"r²SCAN": 1.22, "HSE06": 1.0, "DD-PBE0": 0.57, "HISS": 0.75, "HSE06, relaxed": 0.98}, "(+1/0)": {"r²SCAN": -1.18, "HSE06": -1.43, "DD-PBE0": -1.86, "HISS": -1.79, "HSE06, relaxed": -1.46}}, "correlation_energy_U_there,_the_second_electron's_level_less_the_first's_eV": {"r²SCAN": -2.4, "HSE06": -2.43, "DD-PBE0": -2.43, "HISS": -2.53, "HSE06, relaxed": -2.44}, "notes": ["At charge +2, it settled further once its search was pooled with another in this cell.", "At charge +2, the film doesn't go back once the defect is undone, but in r²SCAN stays 0.12 eV over where it began.", "At charge 0, the film doesn't go back once the defect is undone, but in r²SCAN stays 0.26 eV over where it began."], "note_on_the_runs": "A run of rough relaxations has up to four, with the time of all and the steps of the longest.", "run_times": ["rough r²SCAN relaxations of a search, in our DFT code, 36 runs (170 to 171 atoms): 50 to 595 s each on 8 vCPUs (AMD EPYC, Intel Xeon).", "relaxations with a learned potential, and not DFT, 2 runs (170 atoms): 4 to 7 s each on one shared H100.", "rough r²SCAN relaxations of a search, in our DFT code, 11 runs (170 to 171 atoms): 150 to 1,151 s each on 4 vCPUs (AMD EPYC, AMD EPYC 9755).", "r²SCAN relaxation and single point, in our DFT code, 6 runs (170 to 171 atoms): 167 to 350 s each on 8 vCPUs (AMD EPYC, AMD EPYC 9755, Intel Xeon).", "single points in HSE06, DD-PBE0, HISS, with the search for lower states, in our DFT code (170 atoms): 38 s on one H100.", "HSE06 relaxation and single point, in our DFT code (170 atoms): 22 s on one H100.", "single points in HSE06, DD-PBE0, HISS, with the search for lower states, in our DFT code, 3 runs (170 to 171 atoms): 41 to 49 s each on one H200.", "HSE06 relaxation and single point, in our DFT code, 3 runs (170 to 171 atoms): 26 to 31 s each on one H200.", "single points in HSE06, DD-PBE0, HISS, with the search for lower states, in our DFT code (170 atoms): 6,218 s on 16 vCPUs (AMD EPYC).", "HSE06 relaxation and single point, in our DFT code (170 atoms): 2,132 s on 16 vCPUs (AMD EPYC).", "the molecule O₂ in each method, in our DFT code (2 atoms): 88 s on one H200.", "r²SCAN force constants by finite differences, in our DFT code (171 atoms): 285 s on 8 vCPUs (AMD EPYC).", "r²SCAN relaxation and single point, in our DFT code (171 atoms): 15 s on one H200.", "single points in r²SCAN, HSE06, DD-PBE0, HISS, with the search for lower states, in our DFT code (171 atoms): 118 s on one H200.", "single points in HSE06, with the search for lower states, in our DFT code (171 atoms): 37 s on one H200."]}